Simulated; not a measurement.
{"series": "Guests making the same hops into vacancies of amorphous W₆₄B₂₀N₁₆, in which only the guest changes", "guest": "Nb", "host": "amorphous W₆₄B₂₀N₁₆", "what": "One Nb atom on a site of W, hopping into a vacancy of that site's element beside it. A real glass needn't diffuse by vacancies, which can close up, above all when it's warm.", "method": "Plane-wave PAW DFT in our DFT code, in neutral cells at the host's own lattice, with a Gaussian smearing of 0.1 eV and no vibrational terms. r²SCAN relaxed the atoms to about 0.025 eV/Å, and ran climbing-image elastic bands to 0.06, at the one k-point (¼, ¼, ¼) and without the program's default test that a top has only one unstable direction. Its energies are single points with a search for lower electronic states, on a shifted 2×2×2 mesh, with a smooth cutoff centred on 510 eV, and are extrapolated to no smearing. PBEsol and RPBE have the same structures, scaled to the host's volume in that functional, with no relaxation or search of their own, so a very low barrier can come out negative. They start from r²SCAN's state, or for a foreign guest from V to Ni afresh, with a moment on it.", "search": "The learned potential PET-MAD-S 1.6 tried 24 random vacancies, each with up to three of its nearest like atoms. 24 stayed open at both ends of a hop with a barrier, and each took its easiest such hop. r²SCAN ran 12 of them for the host's own atom, and these are among those that it confirmed. So they aren't a fair sample of all its sites, and probably favour that atom over a guest. A guest starts from that atom's band. The potential also relaxed three bowed paths for it, and r²SCAN ran the lowest that went another way, if that was about as low. Other neighbours' hops, and the vacancy's way back round the guest, weren't tried.", "definitions": "The substitution energy is that of exchanging a host atom for the guest, with both elements as reservoirs. It and the binding count from any lower state to which the host relaxed once its atom was put back (host_settled_by_eV). A vacancy's formation energy is against its own element too. The binding is positive where the guest makes the vacancy cheaper to form. The barrier is the path's top over its start. The activation over the host's own atom is the guest's barrier, less that atom's on the same hop and less the binding. An element's reference is its crystal, relaxed in each functional: body-centred cubic Nb; body-centred cubic W. A rate is (kT/h) exp(−barrier/kT), with that prefactor assumed, for a guest that is already at the start. It ignores the hop back, and so is no rate of diffusion. Neighbours lie within 0.45 Å of the sum of the two covalent radii. Charges and volumes are Bader's, and are null where the program warned of unstable basins at or beside the guest, and for Be, whose charges proved erratic. Moments are Hirshfeld's, and in a host that is otherwise no magnet a small one on the cell alone may be an artefact. atoms_near lists those within 3.6 Å of the guest, by their x, y and z from it in Å. band is at the one k-point, and gives each image's distance of the guest from its start in Å, and its energy in eV. Of the other bands, an unfinished one was usually stopped as too high, so its top is no saddle, and one to no well ends under 0.05 eV below its top. band's_warnings are the program's own codes. estimated_change_at_a_relaxed_volume_eV comes from the pressures and the bulk modulus, and isn't included in any value.", "lab_check": "This sort of host hasn't been checked. In metallic glasses, changes between guests in the main method's mean activation over the host's own atom missed those in measured activation energies of diffusion by 105% of their size.", "known_errors": "Sites differ, and one guest's barriers in one host scatter by a median 60% of their mean. A missed path leaves a barrier too high. Twice as many bowed paths from another seed moved 48 barriers by a mean of 0.000 eV (0.0% of their mean size). Going from the one k-point to the mesh moved 1309 barriers of voids and vacancies by a mean of 0.05 eV (5% of their mean size), and a 3×3×3 mesh then moved 16 voids' barriers by a mean of 0.02 eV (1% of their mean size). VASP's r²SCAN, on the same structures, differed from 23 barriers by a mean of 0.005 eV (0.5% of their mean size). The test of a top's order left 13 voids' barriers unchanged, 12 of them in metallic glasses. Three more, in trial cells of nitrides, gave no comparison, as the repeat found a lower start. No larger cell was tried.", "the_host": {"cells": "3 periodic cells with no surface, chosen from four or five for a low energy and no strong Bragg peak, though so small a cell can be partly ordered or demixed. Learned potentials quenched them from the melt (NEP89, under 1 GPa, at about 10 and 200 K/ps; PET-MAD-S 1.6 at about 400 K/ps), with springs to keep hot anions from pairing. The learned PET-MAD-S 1.6 annealed each briefly and kept whichever of 630 or more local disturbances, swaps of unlike atoms among them, lowered it, and r²SCAN relaxed it to about zero stress. Such a glass can still settle further, and a deposited film can be more porous, less pure or crystalline.", "atoms_in_a_cell": {"B": 22, "N": 18, "W": 70}, "in_r²SCAN_without_spin": {"density_g_cm3": 16.06, "one_cell's_rough_bulk_modulus_GPa": 290, "states_at_the_Fermi_level_per_eV_and_atom": 0.43, "mean_Bader_charges_e": {"B": -0.95, "N": -1.54, "W": 0.7}}}, "over_the_hops": {"on_W_sites": {"substitution_energy_eV": {"count": 4, "mean": {"r²SCAN": -0.58, "PBEsol": -0.47, "RPBE": -0.51}, "r²SCAN's_range": [-0.99, 0.14], "r²SCAN's_standard_error": 0.25, "methods'_agreement_beyond_0.05_eV": {"on_each_member's_sign": {"agree": 4, "disagree": 0}, "on_each_pair's_order": {"agree": 6, "disagree": 0}}}, "binding_to_the_vacancy_eV": {"count": 4, "mean": {"r²SCAN": 0.46, "PBEsol": 0.46, "RPBE": 0.43}, "r²SCAN's_range": [0.19, 0.79], "r²SCAN's_standard_error": 0.12, "methods'_agreement_beyond_0.05_eV": {"on_each_member's_sign": {"agree": 4, "disagree": 0}, "on_each_pair's_order": {"agree": 5, "disagree": 0, "too_close_to_tell": 1}}}, "barrier_eV": {"count": 4, "mean": {"r²SCAN": 0.53, "PBEsol": 0.46, "RPBE": 0.47}, "r²SCAN's_range": [0.13, 0.98], "r²SCAN's_standard_error": 0.22, "methods'_agreement_beyond_0.05_eV": {"on_each_member's_sign": {"agree": 3, "disagree": 0, "too_close_to_tell": 1}, "on_each_pair's_order": {"agree": 5, "disagree": 0, "too_close_to_tell": 1}}}, "activation_over_the_host's_own_atom_eV": {"count": 4, "mean": {"r²SCAN": -0.81, "PBEsol": -0.73, "RPBE": -0.72}, "r²SCAN's_range": [-1.25, -0.11], "r²SCAN's_standard_error": 0.27, "methods'_agreement_beyond_0.05_eV": {"on_each_member's_sign": {"agree": 4, "disagree": 0}, "on_each_pair's_order": {"agree": 5, "disagree": 0, "too_close_to_tell": 1}}}}}, "hops": [{"hop": 1, "cell": 2, "between_sites_of": "W", "barrier_eV": {"r²SCAN": 0.16, "PBEsol": 0.03, "RPBE": 0.08}, "end_over_start_eV": {"r²SCAN": -0.09, "PBEsol": -0.1, "RPBE": -0.16}, "substitution_energy_eV": {"r²SCAN": -0.81, "PBEsol": -0.68, "RPBE": -0.67}, "binding_to_the_vacancy_eV": {"r²SCAN": 0.4, "PBEsol": 0.43, "RPBE": 0.43}, "activation_over_the_host's_own_atom_eV": {"r²SCAN": -1.25, "PBEsol": -1.11, "RPBE": -1.13}, "barrier_of_the_host's_own_atom_eV": {"r²SCAN": 1.01, "PBEsol": 0.71, "RPBE": 0.78}, "vacancy's_formation_energy_with_no_guest_eV": {"r²SCAN": 1.49, "PBEsol": 1.82, "RPBE": 1.51}, "log10_of_the_hop's_rate_per_s": {"100 °C": {"r²SCAN": 10.7, "PBEsol": 12.5, "RPBE": 11.9, "spread": 1.8}, "400 °C": {"r²SCAN": 12.0, "PBEsol": 12.9, "RPBE": 12.6, "spread": 0.9}}, "host_settled_by_eV": {"r²SCAN": 0.15}, "in_r²SCAN": {"with_no_vacancy": {"distance_from_the_site_Å": 0.2, "neighbours": {"B": {"count": 2, "shortest_Å": 2.34, "mean_Å": 2.39}, "N": {"count": 2, "shortest_Å": 2.04, "mean_Å": 2.24}, "W": {"count": 13, "shortest_Å": 2.66, "mean_Å": 3.18}}, "charge_e": 1.31, "volume_Å³": 12.5, "moment_μB": 0.0}, "at_the_start": {"neighbours": {"B": {"count": 2, "shortest_Å": 2.3, "mean_Å": 2.35}, "N": {"count": 3, "shortest_Å": 2.18, "mean_Å": 2.39}, "W": {"count": 9, "shortest_Å": 2.71, "mean_Å": 3.03}}, "charge_e": 1.38, "volume_Å³": 12.9, "moment_μB": 0.0, "atoms_near": "N -0.77 -0.68 -1.93; N 2.03 -0.84 -0.44; B -0.22 2.23 -0.48; B -1.73 0.14 1.66; W 1.29 -0.37 -2.36; N 0.44 -2.72 0.23; W -0.54 2.22 1.67; W -1.28 -2.24 1.34; W 1.77 -1.77 1.50; W -0.82 1.46 -2.46; W -2.43 -1.50 -0.97; W 0.15 -0.05 3.06; W -2.56 1.85 0.13; B 2.42 0.12 2.43; B 2.64 2.07 -1.04"}, "at_the_top": {"neighbours": {"B": {"count": 4, "shortest_Å": 2.26, "mean_Å": 2.62}, "N": {"count": 2, "shortest_Å": 2.22, "mean_Å": 2.24}, "W": {"count": 11, "shortest_Å": 2.74, "mean_Å": 3.18}}, "charge_e": 1.43, "volume_Å³": 12.8, "moment_μB": 0.0, "atoms_near": "N 1.69 -1.32 -0.57; B -0.91 1.96 -0.66; N -0.97 -0.98 -1.79; B -2.20 -0.21 1.40; W 0.92 -0.67 -2.49; W -1.15 1.95 1.56; B 1.89 1.56 -1.29; B 1.87 -0.21 2.11; W 1.25 -2.20 1.36; W -0.40 -0.39 2.92; W -1.46 0.92 -2.56; N -0.07 -3.11 0.06; W 0.91 3.19 0.02; W -1.75 -2.57 1.17; W -2.76 -1.63 -1.21; W -3.13 1.51 -0.06; W 1.20 2.04 2.55; W 3.26 -0.14 -1.23; B -0.48 2.94 -1.96"}, "moving_most_across_the_top": "the guest", "at_the_end": {"neighbours": {"B": {"count": 3, "shortest_Å": 2.36, "mean_Å": 2.39}, "N": {"count": 1, "shortest_Å": 2.1, "mean_Å": 2.1}, "W": {"count": 10, "shortest_Å": 2.74, "mean_Å": 3.04}}, "charge_e": 1.31, "volume_Å³": 13.1, "moment_μB": 0.0}, "jump_Å": 1.58, "neighbours_left_behind": 7, "other_atoms_that_moved_over_1_Å": [], "band": [[0.0, 0.0], [0.3, 0.06], [0.7, 0.16], [1.3, 0.0], [1.5, -0.08], [1.6, -0.23], [1.6, -0.15]], "band's_warnings": ["neb_end_point"], "moved_with_spin": false, "rise_in_the_cell's_pressure_from_start_to_top_GPa": -0.33, "estimated_change_at_a_relaxed_volume_eV": {"barrier": -0.01}}}, {"hop": 2, "cell": 2, "between_sites_of": "W", "barrier_eV": {"r²SCAN": 0.98, "PBEsol": 0.9, "RPBE": 0.87}, "end_over_start_eV": {"r²SCAN": 0.13, "PBEsol": 0.12, "RPBE": 0.09}, "substitution_energy_eV": {"r²SCAN": -0.67, "PBEsol": -0.57, "RPBE": -0.61}, "binding_to_the_vacancy_eV": {"r²SCAN": 0.45, "PBEsol": 0.43, "RPBE": 0.4}, "activation_over_the_host's_own_atom_eV": {"r²SCAN": -0.65, "PBEsol": -0.54, "RPBE": -0.56}, "barrier_of_the_host's_own_atom_eV": {"r²SCAN": 1.18, "PBEsol": 1.02, "RPBE": 1.04}, "vacancy's_formation_energy_with_no_guest_eV": {"r²SCAN": 1.67, "PBEsol": 1.92, "RPBE": 1.61}, "log10_of_the_hop's_rate_per_s": {"100 °C": {"r²SCAN": -0.3, "PBEsol": 0.7, "RPBE": 1.1, "spread": 1.4}, "400 °C": {"r²SCAN": 5.8, "PBEsol": 6.4, "RPBE": 6.6, "spread": 0.8}}, "in_r²SCAN": {"with_no_vacancy": {"distance_from_the_site_Å": 0.0, "neighbours": {"B": {"count": 3, "shortest_Å": 2.39, "mean_Å": 2.49}, "N": {"count": 1, "shortest_Å": 2.11, "mean_Å": 2.11}, "W": {"count": 11, "shortest_Å": 2.66, "mean_Å": 2.93}}, "charge_e": 1.16, "volume_Å³": 12.1, "moment_μB": 0.0}, "at_the_start": {"neighbours": {"B": {"count": 4, "shortest_Å": 2.42, "mean_Å": 2.62}, "N": {"count": 1, "shortest_Å": 2.1, "mean_Å": 2.1}, "W": {"count": 10, "shortest_Å": 2.68, "mean_Å": 2.99}}, "charge_e": 1.25, "volume_Å³": 13.4, "moment_μB": 0.0, "atoms_near": "N 1.59 -0.43 -1.29; B -2.40 -0.29 0.11; B -0.04 -2.53 0.15; B -0.63 2.50 0.25; W -1.54 1.08 1.91; W 0.38 2.18 -1.72; W -1.55 -1.64 1.76; W 0.36 -1.66 -2.30; B 0.46 0.79 2.78; W 2.91 0.54 -0.07; W -1.80 0.32 -2.36; W 1.25 2.31 1.48; W -1.88 -2.16 -1.07; W 2.33 -2.29 -0.52; W -2.71 1.91 -0.47"}, "at_the_top": {"neighbours": {"B": {"count": 2, "shortest_Å": 2.34, "mean_Å": 2.42}, "N": {"count": 1, "shortest_Å": 2.14, "mean_Å": 2.14}, "W": {"count": 10, "shortest_Å": 2.68, "mean_Å": 3.11}}, "charge_e": 1.2, "volume_Å³": 14.6, "moment_μB": 0.0, "atoms_near": "N 0.83 0.19 -1.96; B -0.79 -2.10 -0.66; B -0.22 1.44 2.04; W 2.29 1.11 -0.83; W -2.32 -1.13 0.90; W 1.65 -1.76 -1.39; W -2.16 1.58 1.04; W 0.57 2.89 0.68; B -3.07 0.29 -0.70; W 2.62 -1.34 1.17; W -0.35 -0.98 -3.05; W 0.70 -3.27 0.48; N 2.30 0.05 2.48; B -1.34 3.15 -0.55; W -2.58 -1.60 -1.85"}, "moving_most_across_the_top": "the guest", "at_the_end": {"neighbours": {"B": {"count": 2, "shortest_Å": 2.23, "mean_Å": 2.44}, "N": {"count": 1, "shortest_Å": 2.21, "mean_Å": 2.21}, "W": {"count": 12, "shortest_Å": 2.76, "mean_Å": 3.15}}, "charge_e": 1.19, "volume_Å³": 14.5, "moment_μB": 0.0}, "jump_Å": 2.23, "neighbours_left_behind": 8, "other_atoms_that_moved_over_1_Å": [], "band": [[0.0, 0.0], [0.3, 0.22], [0.7, 0.83], [1.2, 0.99], [1.5, 0.87], [1.8, 0.45], [2.1, 0.1], [2.2, -0.03]], "moved_with_spin": false, "rise_in_the_cell's_pressure_from_start_to_top_GPa": -0.05, "estimated_change_at_a_relaxed_volume_eV": {"barrier": 0.0}}}, {"hop": 3, "cell": 3, "between_sites_of": "W", "barrier_eV": {"r²SCAN": 0.85, "PBEsol": 0.82, "RPBE": 0.75}, "end_over_start_eV": {"r²SCAN": 0.59, "PBEsol": 0.56, "RPBE": 0.4}, "substitution_energy_eV": {"r²SCAN": -0.99, "PBEsol": -0.84, "RPBE": -0.88}, "binding_to_the_vacancy_eV": {"r²SCAN": 0.19, "PBEsol": 0.2, "RPBE": 0.19}, "activation_over_the_host's_own_atom_eV": {"r²SCAN": -0.11, "PBEsol": -0.12, "RPBE": -0.08}, "barrier_of_the_host's_own_atom_eV": {"r²SCAN": 0.77, "PBEsol": 0.74, "RPBE": 0.65}, "vacancy's_formation_energy_with_no_guest_eV": {"r²SCAN": 1.85, "PBEsol": 2.05, "RPBE": 1.83}, "log10_of_the_hop's_rate_per_s": {"100 °C": {"r²SCAN": 1.5, "PBEsol": 1.8, "RPBE": 2.8, "spread": 1.3}, "400 °C": {"r²SCAN": 6.8, "PBEsol": 7.0, "RPBE": 7.6, "spread": 0.8}}, "in_r²SCAN": {"with_no_vacancy": {"distance_from_the_site_Å": 0.1, "neighbours": {"B": {"count": 1, "shortest_Å": 2.56, "mean_Å": 2.56}, "N": {"count": 2, "shortest_Å": 2.13, "mean_Å": 2.15}, "W": {"count": 11, "shortest_Å": 2.77, "mean_Å": 3.0}}, "charge_e": 1.25, "volume_Å³": 13.1, "moment_μB": 0.0}, "at_the_start": {"neighbours": {"B": {"count": 1, "shortest_Å": 2.52, "mean_Å": 2.52}, "N": {"count": 2, "shortest_Å": 2.14, "mean_Å": 2.15}, "W": {"count": 11, "shortest_Å": 2.75, "mean_Å": 3.06}}, "charge_e": 1.28, "volume_Å³": 14.0, "moment_μB": 0.0, "atoms_near": "N -0.84 1.89 -0.56; N 1.52 0.82 -1.30; B 1.15 -1.96 -1.09; W -0.39 -2.69 0.43; W 0.61 -0.48 -2.75; W 2.02 -1.71 1.10; W 2.73 0.91 0.51; W 0.58 2.55 1.33; W -2.29 0.79 -1.72; W 0.18 2.09 -2.33; W -2.14 2.16 0.94; W -0.34 -1.56 2.85; W -2.74 -1.88 -0.57; W -0.53 1.03 3.22; N 3.46 -0.83 -0.08"}, "at_the_top": {"neighbours": {"N": {"count": 1, "shortest_Å": 2.14, "mean_Å": 2.14}, "W": {"count": 12, "shortest_Å": 2.64, "mean_Å": 3.11}}, "charge_e": 1.06, "volume_Å³": 15.0, "moment_μB": 0.0, "atoms_near": "N -0.18 1.85 -1.07; W 0.32 -2.61 -0.23; W -1.56 2.24 0.40; W 0.35 -1.54 2.37; W -1.59 0.75 -2.32; W 0.08 1.07 2.71; W 1.16 2.60 0.73; N 2.14 0.79 -1.88; W -2.14 -1.90 -1.13; W 2.66 -1.71 0.55; B 1.93 -2.11 -1.70; W 1.17 -0.58 -3.10; W 3.27 0.91 -0.10"}, "moving_most_across_the_top": "the guest", "at_the_end": {"neighbours": {"B": {"count": 2, "shortest_Å": 2.53, "mean_Å": 2.67}, "W": {"count": 10, "shortest_Å": 2.67, "mean_Å": 2.85}}, "charge_e": 0.91, "volume_Å³": 14.4, "moment_μB": 0.0}, "jump_Å": 2.43, "neighbours_left_behind": 8, "other_atoms_that_moved_over_1_Å": [], "band": [[0.0, 0.0], [0.2, 0.12], [0.5, 0.55], [0.8, 0.83], [1.4, 0.67], [1.8, 0.58], [2.1, 0.65], [2.4, 0.58]], "moved_with_spin": false, "rise_in_the_cell's_pressure_from_start_to_top_GPa": 0.03, "estimated_change_at_a_relaxed_volume_eV": {"barrier": 0.0}}}, {"hop": 4, "cell": 3, "between_sites_of": "W", "barrier_eV": {"r²SCAN": 0.13, "PBEsol": 0.1, "RPBE": 0.17}, "end_over_start_eV": {"r²SCAN": -0.01, "PBEsol": 0.04, "RPBE": 0.03}, "substitution_energy_eV": {"r²SCAN": 0.14, "PBEsol": 0.19, "RPBE": 0.14}, "binding_to_the_vacancy_eV": {"r²SCAN": 0.79, "PBEsol": 0.78, "RPBE": 0.71}, "activation_over_the_host's_own_atom_eV": {"r²SCAN": -1.24, "PBEsol": -1.17, "RPBE": -1.1}, "barrier_of_the_host's_own_atom_eV": {"r²SCAN": 0.58, "PBEsol": 0.49, "RPBE": 0.55}, "vacancy's_formation_energy_with_no_guest_eV": {"r²SCAN": 2.36, "PBEsol": 2.52, "RPBE": 2.25}, "log10_of_the_hop's_rate_per_s": {"100 °C": {"r²SCAN": 11.1, "PBEsol": 11.5, "RPBE": 10.6, "spread": 0.9}, "400 °C": {"r²SCAN": 12.1, "PBEsol": 12.4, "RPBE": 11.9, "spread": 0.5}}, "in_r²SCAN": {"with_no_vacancy": {"distance_from_the_site_Å": 0.1, "neighbours": {"B": {"count": 4, "shortest_Å": 2.21, "mean_Å": 2.26}, "W": {"count": 9, "shortest_Å": 2.67, "mean_Å": 2.95}}, "charge_e": 1.06, "volume_Å³": 12.2, "moment_μB": 0.0}, "at_the_start": {"neighbours": {"B": {"count": 5, "shortest_Å": 2.25, "mean_Å": 2.41}, "W": {"count": 9, "shortest_Å": 2.7, "mean_Å": 3.11}}, "charge_e": 1.16, "volume_Å³": 13.5, "moment_μB": 0.0, "atoms_near": "B -2.08 -0.59 -0.61; B -0.15 0.52 2.24; B 1.93 -0.19 1.28; B 0.00 -2.49 0.64; B 0.66 2.48 -0.40; W 0.53 -1.29 -2.32; W 2.39 0.97 -0.97; W -1.76 -1.39 1.80; W -1.15 2.61 0.95; W 2.24 -2.08 -0.09; W 1.77 2.25 1.46; W -1.76 -2.82 -0.66; W 0.87 -1.85 2.75; N -2.92 1.67 1.20; W -3.20 1.37 -0.80"}, "at_the_top": {"neighbours": {"B": {"count": 4, "shortest_Å": 2.2, "mean_Å": 2.48}, "W": {"count": 10, "shortest_Å": 2.68, "mean_Å": 3.18}}, "charge_e": 1.11, "volume_Å³": 14.3, "moment_μB": 0.0, "atoms_near": "B -1.87 -1.16 0.00; B 0.94 2.17 0.17; B 0.23 -0.10 2.60; W 0.75 -1.89 -1.75; W -0.90 2.02 1.55; W 2.67 0.44 -0.45; B 1.97 -0.76 1.76; W -3.00 0.83 -0.19; W -1.42 -1.79 2.19; W 1.95 1.59 1.99; W -0.67 3.10 -0.94; B 0.17 -3.11 1.20; N -2.71 1.13 1.79; W 1.88 0.55 -3.01"}, "moving_most_across_the_top": "W, 3.2 Å from the guest", "at_the_end": {"neighbours": {"B": {"count": 2, "shortest_Å": 2.3, "mean_Å": 2.33}, "W": {"count": 11, "shortest_Å": 2.69, "mean_Å": 3.01}}, "charge_e": 0.98, "volume_Å³": 13.8, "moment_μB": 0.0}, "jump_Å": 2.0, "neighbours_left_behind": 7, "other_atoms_that_moved_over_1_Å": [], "band": [[0.0, 0.0], [0.0, 0.06], [0.3, 0.15], [0.6, 0.17], [0.8, 0.22], [1.0, 0.18], [1.4, 0.21], [1.8, 0.12], [2.0, 0.03]], "moved_with_spin": false, "rise_in_the_cell's_pressure_from_start_to_top_GPa": -0.26, "estimated_change_at_a_relaxed_volume_eV": {"barrier": -0.01}}}], "run_times": ["r²SCAN relaxations and elastic bands in our DFT code, for a hop into a vacancy, 4 runs (109 atoms): 33 to 39 s each on one H200.", "searches for lower electronic states, and single points in r²SCAN, PBEsol and RPBE, in our DFT code, 7 runs (109 to 110 atoms): 34 to 102 s each on one H200.", "a search for paths on the learned potential PET-MAD-S 1.6, 4 runs (109 atoms): 491 to 612 s each on 4 vCPUs (AMD EPYC).", "r²SCAN relaxations and elastic bands in our DFT code, for a hop into a vacancy, 4 runs (109 atoms): 28 to 36 s each on one H100.", "searches for lower electronic states, and single points in r²SCAN, PBEsol and RPBE, in our DFT code, 9 runs (109 to 110 atoms): 34 to 100 s each on one H100.", "r²SCAN relaxations in our DFT code, of a guest on the host's site, 4 runs (110 atoms): 123 to 180 s each on 8 vCPUs (AMD EPYC 9755).", "r²SCAN relaxation of an element's crystal in our DFT code, 2 runs (1 atoms): 9 s each on 8 vCPUs (AMD EPYC).", "PBEsol relaxation of an element's crystal in our DFT code, 2 runs (1 atoms): 7 s each on 8 vCPUs (AMD EPYC).", "RPBE relaxation of an element's crystal in our DFT code, 2 runs (1 atoms): 6 to 8 s each on 8 vCPUs (AMD EPYC)."]}